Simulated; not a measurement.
{"formula": "Cs2RuO2F4", "space_group": "C2/m", "property": "effective masses", "method": {"name": "r²SCAN without spin–orbit coupling or phonons, as the bare bands' conductivity masses, averaged over each edge's carriers at 300 K", "program": "The DFT code and BoltzTraP2 26.3.1"}, "notes": ["A carrier's mass is the harmonic mean over directions.", "The distance to the next band is the least at one k-point, among the states within 0.1 eV of the edge.", "A density-of-states mass gives the effective density of states at 300 K, and can lie under the conductivity mass where a band isn't parabolic.", "Values are capped at 50 mₑ. A heavier mass is only rough, and the interpolation's noise can make it far too light.", "Coordinates of k are in the reciprocal axes of the conventional cell.", "The remaining notes are on the crystal's structure and ground state.", "The gap in r²SCAN is typically 20 to 30% too narrow, by our tests."], "caution": "Some of these results are doubtful; see the notes after them.", "structure": {"cell": {"a": 10.627, "b": 6.347, "c": 4.978, "beta": 90.18}, "sites": [["Cs", "4i", 0.3381, 0, 0.7037], ["Ru", "2a", 0, 0, 0], ["O", "4i", 0.1251, 0, 0.2184], ["F", "8j", 0.0829, 0.2263, 0.7923]], "relaxed_in": "r²SCAN", "starting_structure": "a calculated one from the Alexandria database"}, "values": {"electron_mass_mₑ": 7.8, "electron_masses_by_direction_mₑ": {"along b": 3.1, "at 7° from the normal to the ab plane": 22, "at 7° from a": "over 50"}, "electron_density_of_states_mass_mₑ": 12, "effective_density_of_conduction_states_at_300_K_per_cm3": 1.1e+21, "conduction_bottom_at": "zone-boundary point k = (0.5, 0.5, −0.5)", "distance_to_the_next_conduction_band_eV": 0.03, "hole_mass_mₑ": 34, "hole_masses_by_direction_mₑ": {"along b": 17, "along a": 42, "along c": "over 50"}, "hole_density_of_states_mass_mₑ": 30, "effective_density_of_valence_states_at_300_K_per_cm3": 4.2e+21, "valence_top_at": "near k = (0.03, 0.41, −0.35)", "distance_to_the_next_valence_band_eV": 1.62}, "ground_state": {"method": "r²SCAN", "program": "dft", "energy_above_hull_meV_per_atom": 0, "magnetic_order": "none"}, "notes_on_the_results": {"notes": ["Electrons, whose edge lies at the zone-boundary point k = (0.5, 0.5, −0.5): 3.11 mₑ along b, 22.2 at 7° from the normal to the ab plane and 62 at 7° from a, with a harmonic mean of 7.84. Their density-of-states mass, with all bands and valleys, is 12.3 mₑ. At the edge's own wavevector, the next band lies 0.22 eV higher. Among the states within 0.1 eV of the edge, that vertical distance falls to about 0.03 eV.", "The valence band comes within 0.02 eV of its top at the zone-boundary point k = (0.5, 0.5, −0.5) too.", "Holes, whose edge lies at a point near k = (0.03, 0.41, −0.35): 17.0 mₑ along b, 42.2 along a and 160 along c, with a harmonic mean of 33.7. Their band comes within 0.02 eV of that edge at the zone-boundary point k = (0.5, 0.5, −0.5), where the gap counts as direct. Their density-of-states mass, with all bands and valleys, is 30.2 mₑ. At the edge's own wavevector, the next band lies 1.72 eV lower. Among the states within 0.1 eV of the edge, that vertical distance falls to about 1.62 eV.", "The gap of these bands, 1.42 eV, is well under HSE06's with spin–orbit coupling, 3.10, but HSE06 can overstate the gaps of such compounds, so either may be the nearer."], "on_the_method": {"known_error": "We have no test on bands as narrow as its electrons' and holes', whose masses depend strongly on the functional, and whose real carriers often hop as small polarons."}}, "run_times": {"this_property": ["r²SCAN single point with band energies, 2 runs (9 atoms, 50 k-points): 7 s (bands at 1 k-point) and 15 s (bands at 86 k-points) on 4 vCPUs (Intel Xeon).", "r²SCAN single point with band energies, 3 runs (9 atoms, 50 k-points): from 7 s to 17 s (both of those: bands at 320 k-points) on 16 vCPUs, summing to 32 s.", "BoltzTraP2, band interpolation and Boltzmann transport (9 atoms, 3 bands, 347 irreducible k-points): 3 s on 4 vCPUs (AMD EPYC).", "Together these used 10 vCPU-minutes."]}}